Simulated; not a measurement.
{"formula": "Rb5Zr4F21", "space_group": "P2_1", "property": "band gap", "method": {"name": "HSE06, without phonons or spin–orbit coupling, but for the values that name the coupling", "program": "dft"}, "notes": ["Coordinates of k are in the reciprocal axes of the conventional cell."], "structure": {"cell": {"a": 7.819, "b": 11.175, "c": 11.574, "beta": 98.42}, "sites": [["Rb", "2a", 0.0248, 0, 0.2431], ["Rb", "2a", 0.1616, 0.6639, 0.3984], ["Rb", "2a", 0.1905, 0.8468, 0.9542], ["Rb", "2a", 0.2817, 0.5093, 0.1099], ["Rb", "2a", 0.3171, 0.9622, 0.6106], ["Zr", "2a", 0.1707, 0.291, 0.4113], ["Zr", "2a", 0.213, 0.1857, 0.9095], ["Zr", "2a", 0.4669, 0.6466, 0.7754], ["Zr", "2a", 0.4974, 0.826, 0.268], ["F", "2a", -0.0051, 0.2805, 0.2705], ["F", "2a", 0.0111, 0.3769, 0.499], ["F", "2a", 0.063, 0.0809, 0.7929], ["F", "2a", 0.0406, 0.1172, 0.005], ["F", "2a", 0.1027, 0.1317, 0.4689], ["F", "2a", 0.1128, 0.3478, 0.9391], ["F", "2a", 0.2322, 0.264, 0.7431], ["F", "2a", 0.2559, 0.7788, 0.187], ["F", "2a", 0.2835, 0.4316, 0.3479], ["F", "2a", 0.2981, 0.6184, 0.8838], ["F", "2a", 0.3348, 0.6936, 0.6219], ["F", "2a", 0.3233, 0.179, 0.3195], ["F", "2a", 0.3386, 0.1992, 0.086], ["F", "2a", 0.344, 0.8916, 0.3787], ["F", "2a", 0.3437, 0.4822, 0.701], ["F", "2a", 0.3634, 0.3013, 0.5512], ["F", "2a", 0.381, 0.0526, 0.9104], ["F", "2a", 0.3861, 0.9898, 0.1741], ["F", "2a", 0.4327, 0.8218, 0.8], ["F", "2a", 0.4556, 0.2927, 0.905], ["F", "2a", 0.4809, 0.6514, 0.3031]], "relaxed_in": "r²SCAN", "starting_structure": "a measured one from the Crystallography Open Database"}, "values": {"band_gap_eV": 8.23, "gap_type": "direct", "valence_top_at": "zone-boundary point k = (0.5, 0, −0.5)", "conduction_bottom_at": "zone-boundary point k = (0.5, 0, −0.5)", "least_direct_gap_eV": 8.23, "band_gap_with_spin_orbit_eV": 8.23}, "ground_state": {"method": "r²SCAN", "program": "dft", "energy_above_hull_meV_per_atom": 9, "band_gap_eV": 6.68, "magnetic_order": "none"}, "notes_on_the_results": {"notes": ["Spin–orbit coupling doesn't change the gap in r²SCAN on this structure, and so is taken not to change HSE06's."], "on_the_method": {"known_error": "In our tests on 19 halides to which it gave over 6 eV, HSE06 was 2 eV narrower than the measured gap on average."}}, "run_times": {"this_property": ["HSE06 single point with band energies (60 atoms, 6 k-points, bands at 7 k-points): 51 s on 32 vCPUs (AMD EPYC).", "r²SCAN+SOC single point with band energies (60 atoms, 12 k-points, with a search for the band edges over many further k-points): 14 min on 16 vCPUs (Intel Xeon).", "Together these used 4.2 vCPU-hours.", "Of these, the runs added for a study of the band edges with spin–orbit coupling (methods run: r²SCAN+SOC) used 3.7 vCPU-hours.", "A calculation may also rest on runs that weren't added for it."]}}